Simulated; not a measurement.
{"formula": "C3H5ClN4O4", "space_group": "P2_1/c", "property": "relaxed structure and formation energy", "method": {"name": "r²SCAN+rVV10", "program": "dft", "known_error": "On molecular and organic crystals with hydrogen in our tests, none with a Hubbard U, it put 14 formation energies 0.1 eV per atom below their measured enthalpies, and made volumes 5% too small, on average. Its competing phases and elements may have used any of our builds. Put on one zero, their energies agreed within 0.13 meV per atom in nine of ten, but about one magnetic run in fifty ended in another state."}, "notes": ["The hull is built from a list of measured and predicted phases of these elements, in the same method. Most of those were relaxed by a learned potential and then loosely by DFT, which in a few left the potential's cell as it was.", "The formation energy leaves out zero-point energy, which matters with so much hydrogen, and in our tests those of compounds rich in N–H bonds lay 0.06 to 0.19 eV per atom below their measured enthalpies.", "The cohesive energy is relative to free atoms, and not to free molecules.", "An organic compound can lie far above the hull and still keep, since its bonds change only over high barriers.", "The groups are judged by their atoms' distances, and leave out bonds to metals.", "A label such as C1 counts that element's sites, in the structure's order.", "The formation energy is relative to graphite, H₂ molecules, O₂ molecules, N₂ molecules and Cl₂ molecules.", "Our list of phases has no other structure of this formula, so none was compared.", "In a crystal of molecules, the gap in r²SCAN+rVV10 was typically 35 to 45% narrower than by G₀W₀ in our tests."], "values": {"formation_energy_eV_per_atom": -0.159, "energy_above_hull_meV_per_atom": 629, "cohesive_energy_eV_per_atom": 4.08, "band_gap_eV": 2.12, "gap_is_direct": true, "least_direct_gap_eV": 2.12, "density_g_per_cm3": 1.85, "volume_Å3_per_atom": 10.36, "magnetic_order": "none", "covalent_groups_of_non_metals_per_formula_unit": {"C3H5ClN4O4": 1}, "dimensions_of_bonding": 0, "is_polar": false, "nearest_neighbours_Å": {"H–N": 1.02, "C–H": 1.09, "O–N": 1.21, "C–N": 1.28, "C–C": 1.52, "C–Cl": 1.72}, "neighbours": {"C1": "2 N at 1.28 and 1.34 Å (129° apart) and 1 C at 1.52 Å", "C2": "3 H (2 at 1.09 and 1 at 1.10 Å) and 1 N at 1.45 Å", "C3": "1 C at 1.52 Å, 2 N at 1.57 and 1.58 Å and 1 Cl at 1.72 Å", "H1": "1 N at 1.03 Å, facing 1 N at 1.90 Å (N–H···N 148°)", "H2": "1 N at 1.02 Å, facing 1 O at 2.33 Å (N–H···O 140°)", "H3, H4 and H5": "1 C at 1.09 to 1.10 Å", "O1, O2, O3 and O4": "1 N at 1.21 Å", "N1": "1 H at 1.03 Å and 2 C at 1.34 and 1.45 Å (C–N–C 120°)", "N2": "1 H at 1.02 Å and 1 C at 1.28 Å", "N3 and N4": "2 O at 1.21 Å (127° apart) and 1 C at 1.57 to 1.58 Å", "Cl": "1 C at 1.72 Å"}, "lowest_mixture_of_other_formulas": [{"formula": "NH4Cl", "space_group": "P-43m", "share_of_atoms": 0.353, "formation_energy_eV_per_atom": -0.706, "structure_is_from": "the Materials Project"}, {"formula": "CO2", "space_group": "Pa-3", "share_of_atoms": 0.265, "formation_energy_eV_per_atom": -1.384, "structure_is_from": "the Materials Project"}, {"formula": "C3H3O3N3", "space_group": "C2/c", "share_of_atoms": 0.235, "formation_energy_eV_per_atom": -0.711, "structure_is_from": "the Materials Project"}, {"formula": "N2", "space_group": "P4_2/mnm", "share_of_atoms": 0.118, "formation_energy_eV_per_atom": -0.047, "structure_is_from": "the Materials Project"}, {"formula": "C", "share_of_atoms": 0.029}], "energy_above_that_mixture_meV_per_atom": 629}, "measured": ["Measured at 150 K: a = 8.024 Å, b = 9.831 Å, c = 10.406 Å and β = 114.41° (Journal of the American Chemical Society, 2013; COD 4120299). The relaxed volume is 5.8% smaller. In the measured cell, the relaxed fractional coordinates put every atom but H within 0.12 Å of its measured place, and every H within 0.31 Å. A measured place of H is often rough, above all where it was found with X-rays, which hardly see H and put it too near the atom that it is bonded to.", "Measured: volume 10.99 Å³/atom (150 K, diffraction)."], "structure": {"cell": {"a": 7.94, "b": 9.543, "c": 10.228, "beta": 114.62}, "sites": [["C", "4e", 0.0876, 0.2458, 0.4859], ["C", "4e", 0.1518, 0.6281, 0.4755], ["C", "4e", 0.2677, 0.1637, 0.555], ["H", "4e", 0.0694, 0.2366, 0.1818], ["H", "4e", 0.0965, 0.684, 0.6915], ["H", "4e", 0.1566, 0.5461, 0.5514], ["H", "4e", 0.1653, 0.5794, 0.3843], ["H", "4e", 0.2688, 0.6992, 0.5292], ["O", "4e", 0.1924, 0.5292, 0.8976], ["O", "4e", 0.393, 0.1182, 0.3848], ["O", "4e", 0.4126, 0.1209, 0.0482], ["O", "4e", 0.4159, 0.7204, 0.8051], ["N", "4e", 0.0234, 0.2018, 0.0777], ["N", "4e", 0.0233, 0.2402, 0.8488], ["N", "4e", 0.287, 0.0748, 0.4334], ["N", "4e", 0.4395, 0.2345, 0.1057], ["Cl", "4e", 0.2862, 0.055, 0.6947]], "relaxed_in": "r²SCAN+rVV10", "before_relaxation": {"source": "a measured one from the Crystallography Open Database", "space_group": "P2_1/c", "cell": {"a": 8.024, "b": 9.831, "c": 10.406, "beta": 114.41}, "sites": [["C", "4e", 0.0835, 0.2458, 0.4831], ["C", "4e", 0.1528, 0.6321, 0.476], ["C", "4e", 0.263, 0.1656, 0.5495], ["H", "4e", 0.06, 0.233, 0.15], ["H", "4e", 0.0683, 0.6978, 0.6775], ["H", "4e", 0.1503, 0.5578, 0.5379], ["H", "4e", 0.1711, 0.5948, 0.3955], ["H", "4e", 0.2534, 0.6944, 0.5288], ["O", "4e", 0.193, 0.519, 0.8935], ["O", "4e", 0.3911, 0.1273, 0.3849], ["O", "4e", 0.4042, 0.1233, 0.0543], ["O", "4e", 0.4263, 0.7176, 0.8106], ["N", "4e", 0.0199, 0.2056, 0.0746], ["N", "4e", 0.0211, 0.2393, 0.8487], ["N", "4e", 0.2856, 0.0827, 0.4312], ["N", "4e", 0.4299, 0.2369, 0.104], ["Cl", "4e", 0.2775, 0.0566, 0.6841]]}}, "notes_on_the_results": {"notes": ["DFT reaches this structure both by itself and after a learned potential has taken the relaxation's first steps. No distortion of lower symmetry was looked for, except any that an order of spins or orbitals brings, so the crystal may be unstable against one.", "Its volume ends 6% smaller than in the measured structure from which it began. The calculation leaves out thermal and zero-point expansion.", "The strongest bonds, judged by their lengths, form separate C₃H₅O₄N₄Cl groups, and the shortest contact between those is H–N at 1.90 Å. Between atoms other than H it is N–N at 2.83 Å.", "No moments survive from a start with parallel spins.", "The band gap is direct, at the zone-boundary point k = (0.5, 0, 0). Here k is in the reciprocal axes of the conventional cell."]}, "run_times": {"relaxation_and_ground_state": ["The learned potential PET-MAD, first guess at the structure, which DFT may not use (68 atoms): 26 s on 4 vCPUs (AMD EPYC).", "r²SCAN+rVV10 single point, 2 runs (68 atoms, 16 k-points, spin-polarised): 24 to 29 s each on 16 vCPUs (Intel Xeon).", "r²SCAN+rVV10 relaxation, 4 runs (68 atoms): from 30 s (12 k-points, 7 steps) to 98 s (16 k-points, 15 steps) on 16 vCPUs (Intel Xeon), summing to 3.2 min.", "r²SCAN+rVV10 single point with band energies, 2 runs (68 atoms, 16 k-points): 17 s (bands at 5 k-points) and 31 s (bands at 51 k-points) on 16 vCPUs (Intel Xeon).", "Together these used 80 vCPU-minutes."]}}